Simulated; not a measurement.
{"formula": "Rh2Te2BrCl", "space_group": "Cm", "property": "relaxed structure and formation energy", "method": {"name": "r²SCAN+rVV10", "program": "dft", "known_error": "On layered crystals in our tests, it missed measured formation enthalpies by 0.08 eV per atom and volumes by 1.9% on average. Its competing phases and elements may have used any of our builds. Put on one zero, their energies agreed within 0.13 meV per atom in nine of ten, but about one magnetic run in fifty ended in another state."}, "notes": ["A learned potential took the relaxation's first steps, and DFT finished it. No distortion of lower symmetry was looked for, except any that an order of spins or orbitals brings, so the crystal may be unstable against one.", "The values with spin–orbit coupling rest on a further run, with no atom moved. All the others leave it out.", "The hull is built from a list of measured and predicted phases of these elements, in the same method. Most of those were relaxed by a learned potential and then loosely by DFT, which in a few left the potential's cell as it was.", "In our tests the cohesive energies of 22 transition metals missed by 0.4 eV per atom on average, and a compound carries its elements' errors in proportion.", "A label such as Rh1 counts that element's sites, in the structure's order.", "The formation energy is relative to fcc Rh, trigonal Te, solid Br₂ and Cl₂ molecules.", "Our list of phases has no other structure of this formula, so none was compared."], "caution": "Some of these results are doubtful; see the notes after them.", "structure": {"cell": {"a": 13.213, "b": 3.697, "c": 6.727, "beta": 117.88}, "sites": [["Rh", "2a", 0, 0, 0], ["Rh", "2a", 0.5026, 0, 0.4986], ["Te", "2a", 0.1142, 0, 0.7788], ["Te", "2a", 0.3867, 0, 0.7195], ["Br", "2a", 0.6283, 0, 0.2906], ["Cl", "2a", 0.8872, 0, 0.2185]], "relaxed_in": "r²SCAN+rVV10", "before_relaxation": {"source": "a calculated one from the Open Quantum Materials Database", "space_group": "Cm", "cell": {"a": 14.373, "b": 3.748, "c": 6.8, "beta": 117.61}, "sites": [["Rh", "2a", 0, 0, 0], ["Rh", "2a", 0.5002, 0, 0.4973], ["Te", "2a", 0.1024, 0, 0.7728], ["Te", "2a", 0.3956, 0, 0.7231], ["Br", "2a", 0.6175, 0, 0.2913], ["Cl", "2a", 0.8957, 0, 0.2194]]}}, "values": {"formation_energy_eV_per_atom": -0.619, "energy_above_hull_meV_per_atom": 3, "cohesive_energy_eV_per_atom": 3.86, "band_gap_eV": 0.8, "gap_is_direct": false, "least_direct_gap_eV": 0.83, "density_g_per_cm3": 6.59, "volume_Å3_per_atom": 24.2, "magnetic_order": "none", "formation_energy_with_spin_orbit_eV_per_atom": -0.611, "band_gap_with_spin_orbit_eV": 0.77, "least_direct_gap_with_spin_orbit_eV": 0.8, "dimensions_of_bonding": 2, "is_polar": true, "nearest_neighbours_Å": {"Rh–Cl": 2.54, "Rh–Te": 2.56, "Rh–Br": 2.62}, "neighbours": {"Rh1": "1 Cl at 2.54 Å, 3 Te (2 at 2.56 and 1 at 2.57 Å) and 2 Br at 2.65 Å [RhClTe₃Br₂ octahedron, angles 83 to 97°]", "Rh2": "3 Te (2 at 2.56 and 1 at 2.58 Å), 2 Cl at 2.57 Å and 1 Br at 2.62 Å [RhTe₃Cl₂Br octahedron, angles 82 to 97°]", "Te1": "3 Rh (2 at 2.56 and 1 at 2.57 Å)", "Te2": "3 Rh (2 at 2.56 and 1 at 2.58 Å)", "Br": "3 Rh (1 at 2.62 and 2 at 2.65 Å)", "Cl": "3 Rh (1 at 2.54 and 2 at 2.57 Å)"}, "shortest_distances_of_other_pairs_Å": {"Rh–Rh": 3.7}, "lowest_mixture_of_other_formulas": [{"formula": "RhTeBr", "space_group": "C2/m", "share_of_atoms": 0.5, "formation_energy_eV_per_atom": -0.538, "structure_is_by_analogy": true}, {"formula": "RhTeCl", "space_group": "C2/m", "share_of_atoms": 0.5, "formation_energy_eV_per_atom": -0.706, "structure_is_from": "the Materials Project"}], "energy_above_that_mixture_meV_per_atom": 3}, "notes_on_the_results": {"notes": ["Through its 3 Te, 2 Br and 1 Cl, Rh1 shares edges with 6 Rh. Through its 3 Te, 1 Br and 2 Cl, Rh2 shares edges with 6 Rh.", "The strongest bonds, judged by their lengths, form layers, and the shortest contact between those is Br–Cl at 3.67 Å.", "No moments survive from a start with parallel spins.", "The band gap is indirect, from the zone-boundary point k = (1, 0, −0.5) to a point near k = (0.37, 0.27, 0.32). The least direct gap lies at the zone-boundary point k = (1, 0, −0.5). Here k is in the reciprocal axes of the conventional cell.", "In our tests on compounds of Rh, Ir, Pd, Pt or Au with oxygen or a halogen, so narrow a gap in r²SCAN+rVV10 was typically 45 to 65% narrower than HSE06's, which may itself be too wide."]}, "run_times": {"relaxation_and_ground_state": ["The learned potential PET-MAD, first guess at the structure, which DFT may not use (6 atoms): 9 s on 4 vCPUs (AMD EPYC).", "r²SCAN+rVV10 single point, 3 runs (6 atoms): from 5 s (96 k-points) to 34 s (360 k-points) on 4 vCPUs, summing to 58 s.", "r²SCAN+rVV10 relaxation (6 atoms, 60 k-points, 7 steps): 11 s on 4 vCPUs (AMD EPYC).", "r²SCAN+rVV10 relaxation, 2 runs (6 atoms): 11 s (135 k-points, 6 steps) and 16 s (288 k-points, 3 steps) on 16 vCPUs (Intel Xeon).", "r²SCAN+rVV10 single point with band energies (6 atoms, 200 k-points, bands at 243 k-points): 15 s on 16 vCPUs (Intel Xeon).", "r²SCAN+rVV10 single point with band energies, 2 runs (6 atoms, 200 k-points): 8 s (bands at 25 k-points) and 11 s (bands at 50 k-points) on 4 vCPUs (AMD EPYC).", "r²SCAN+rVV10+SOC single point with band energies (6 atoms, 96 k-points, bands at 13 k-points): 22 s on 16 vCPUs (Intel Xeon).", "Together these used 24 vCPU-minutes."]}}